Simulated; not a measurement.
{"formula": "Ho7Au2Te2", "space_group": "C2/m", "property": "magnetic moments under pressure", "method": {"name": "r²SCAN, from cells of slightly less and more volume with the shape and atoms relaxed, at 0 K", "program": "our DFT code", "known_error": "In our tests of r²SCAN on three strongly magnetic metals, the net moment's fall with pressure was within 12% of the measured one in two of them, but three times too small in YFe₂, and in 29 crystals whose d ln m/d ln V was 1 or more, another meta-GGA found no magnetic order in half, and typically differed by a factor of two in the rest; none of those tests used our PAW files with 4f in the core."}, "notes": ["The values leave out spin–orbit coupling.", "The remaining notes are on the crystal's structure and ground state.", "Ho is calculated as trivalent, with its 4f electrons held in the core, so their moment and levels are left out. Its PAW file is pslibrary's, regenerated with an added f projector that was set by agreement with VASP.", "The ground state's values with spin–orbit coupling are our DFT code's without it, plus the changes that VASP finds in r²SCAN, since our DFT code can't add it with our PAW files that hold 4f electrons in the core.", "r²SCAN can give a metal moments that are too large, or that the real one lacks, and can choose the wrong order."], "caution": "The crystal's structure or ground state is in some doubt; see the notes after the results.", "values": {"log_moment_slope_with_log_volume": null, "hydrostatic_bulk_modulus_GPa": 64.8}, "structure": {"cell": {"a": 18.055, "b": 4.002, "c": 17.096, "beta": 104.32}, "sites": [["Ho", "2a", 0, 0, 0], ["Ho", "2d", 0, 0.5, 0.5], ["Ho", "4i", 0.0004, 0, 0.3328], ["Ho", "4i", 0.1745, 0, 0.5288], ["Ho", "4i", 0.1899, 0, 0.3203], ["Ho", "4i", 0.2211, 0, 0.8068], ["Ho", "4i", 0.3378, 0, 0.0175], ["Ho", "4i", 0.4266, 0, 0.8293], ["Au", "4i", 0.1693, 0, 0.1126], ["Au", "4i", 0.3838, 0, 0.602], ["Te", "4i", 0.0665, 0, 0.8511], ["Te", "4i", 0.3653, 0, 0.3386]], "relaxed_in": "r²SCAN", "starting_structure": "a measured one from the Crystallography Open Database"}, "ground_state": {"method": "r²SCAN", "program": "our DFT code", "energy_above_hull_meV_per_atom": 0, "magnetic_order_without_4f_moments": "ferromagnetic", "kind_of_order_is_decided_in_this_method": false}, "notes_on_the_results": {"notes": ["With 2% less and more volume (steps of 0.02 in ln V), and the shape and atoms relaxed, in the same magnetic order, the pressure changes by +1.36 and −1.24 GPa, which is a bulk modulus of 64.8 GPa. Each 1% of volume changes a by 0.28%, b by 0.40% and c by 0.32%, and the angles too.", "The remaining notes are on the crystal's structure and ground state.", "The magnetic order is undecided, since the lowest states are too close to rank with confidence.", "Its lanthanide's own metal may have a lower magnetic order or stacking than we have counted, which could raise the energy above the hull slightly."]}, "run_times": {"this_property": ["Our DFT code, r²SCAN relaxation in a fixed cell, 7 runs (22 atoms, 144 k-points, spin-polarised): from 3.9 min (3 steps) to 9.8 min (4 steps) on 16 vCPUs (Intel Xeon), summing to 49 min."]}}